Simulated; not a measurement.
{"formula": "CdIn2GeAs4", "space_group": "I-42m", "property": "effective masses", "method": {"name": "r²SCAN+rVV10 without spin–orbit coupling or phonons, as the bare bands' conductivity masses, averaged over each edge's carriers at 300 K", "program": "The DFT code and BoltzTraP2 26.3.1"}, "notes": ["A carrier's mass is the harmonic mean over directions.", "The distance to the next band is the least at one k-point, among the states within 0.1 eV of the edge.", "A density-of-states mass gives the effective density of states at 300 K, and can lie under the conductivity mass where a band isn't parabolic.", "Spin–orbit coupling on its heavy atoms can change the masses markedly."], "caution": "Some of these results are doubtful; see the notes after them.", "structure": {"cell": {"a": 6.022, "c": 11.698}, "sites": [["Cd", "2a", 0, 0, 0], ["In", "4d", 0, 0.5, 0.25], ["Ge", "2b", 0, 0, 0.5], ["As", "8i", 0.235, 0.235, 0.3812]], "relaxed_in": "r²SCAN+rVV10", "starting_structure": "a calculated one from the Alexandria database"}, "values": {"electron_mass_mₑ": 0.023, "electron_masses_by_direction_mₑ": {"in the ab plane": 0.026, "along c": 0.019}, "electron_density_of_states_mass_mₑ": 0.019, "effective_density_of_conduction_states_at_300_K_per_cm3": 6.7e+16, "conduction_bottom_at": "Γ", "distance_to_the_next_conduction_band_eV": 1.39, "hole_mass_mₑ": 0.32, "hole_masses_by_direction_mₑ": {"in the ab plane": 0.39, "along c": 0.24}, "hole_density_of_states_mass_mₑ": 0.47, "effective_density_of_valence_states_at_300_K_per_cm3": 8e+18, "valence_top_at": "Γ", "distance_to_the_next_valence_band_eV": 0.02}, "ground_state": {"method": "r²SCAN+rVV10", "program": "dft", "energy_above_hull_meV_per_atom": 6, "magnetic_order": "none"}, "notes_on_the_results": {"notes": ["The gap of these bands, 0.14 eV, is well under HSE06's with spin–orbit coupling, 0.38, so a light band's mass is probably too light.", "The remaining notes are on the crystal's structure and ground state.", "In r²SCAN+rVV10, a gap as narrow as this crystal's is often half the real one, or less."], "on_the_method": {"known_error": "These bands' gap is far from HSE06's, which our tests don't cover, and a light band's mass can then be off by a factor of two or more."}}, "run_times": {"this_property": ["r²SCAN+rVV10 single point with band energies (8 atoms, 5×5×5 k-mesh, bands at 30 k-points): 16 s on 4 vCPUs (AMD EPYC).", "r²SCAN+rVV10 single point with band energies, 5 runs (8 atoms, 5×5×5 k-mesh): from 10 s (bands at 117 k-points) to 26 s (bands at 320 k-points) on 16 vCPUs (AMD EPYC), summing to 1.7 min.", "BoltzTraP2, band interpolation and Boltzmann transport (8 atoms, 4 bands, 617 irreducible k-points): 13 s on 4 vCPUs (AMD EPYC).", "Together these used 29 vCPU-minutes."]}}